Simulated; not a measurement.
{"formula": "TlMnPuBr6", "space_group": "P-31c", "property": "refractive index and optical absorption", "method": {"name": "r²SCAN+U+rVV10 by independent particles, moved to HSE06's gap, without excitons, local fields, phonons or spin–orbit coupling", "program": "dft", "known_error": "We have no test on magnets, and in our tests on 54 other crystals with direct gaps over 1.2 eV, it missed the refractive index measured below the gap by 3% on average."}, "notes": ["Spin–orbit coupling, which is left out, splits a partly filled f shell, and may change the gap and this spectrum markedly.", "The onsets share the error of HSE06's gap. We have no test on such magnets, and in our tests on four magnetic dioxides of actinides HSE06 missed the measured gap by 0.3 eV on average.", "The remaining notes are on the crystal's structure and ground state.", "A partly filled 5f shell has several states in r²SCAN, and a calculation can end in one that is up to 0.1 eV per atom above the lowest, with another gap and another ranking of the magnetic orders.", "r²SCAN puts the filled 5f levels of plutonium too high and the empty ones too low, so the real gap may be much wider than r²SCAN's, as it was by 1.5 to 2 eV in our tests of three dioxides.", "With spin–orbit coupling a gap in r²SCAN+U+rVV10 is usually too narrow, so it needn't be nearer the real one than the gap without.", "r²SCAN+U+rVV10 can choose the wrong magnetic order, or give one to a crystal that really has none."], "caution": "Some of these results are doubtful; see the notes after them.", "structure": {"cell": {"a": 7.229, "c": 13.74}, "sites": [["Tl", "2b", 0, 0, 0], ["Mn", "2c", "1/3", "2/3", 0.25], ["Pu", "2d", "2/3", "1/3", 0.25], ["Br", "12i", 0.0186, 0.3795, 0.1342]], "relaxed_in": "r²SCAN+U+rVV10 (U = 1.7 eV on Mn)", "starting_structure": "a calculated one from the Alexandria database"}, "values": {"refractive_index_at_long_wavelengths": 1.83, "electronic_permittivity": 3.36, "refractive_index_at_589_nm": 1.87, "refractive_index_at_589_nm_by_polarisation": {"across c": 1.88, "along c": 1.85}, "birefringence_at_long_wavelengths": 0.028, "birefringence_at_589_nm": 0.032, "abbe_number": 34, "onset_of_direct_absorption_at_1_per_μm_eV": 4.67, "onset_above_band_gap_eV": 1.58, "onset_of_direct_absorption_at_10_per_μm_eV": 5.53, "direct_absorption_at_589_nm_per_μm": 0, "efficiency_of_an_ideal_solar_cell_0.5_μm_thick_by_direct_absorption_percent": 0.7}, "ground_state": {"method": "r²SCAN+U+rVV10", "program": "dft", "energy_above_hull_meV_per_atom": 57, "magnetic_order": "ferrimagnetic"}, "notes_on_the_results": {"notes": ["Every transition is moved up by 2.20 eV, which makes the least direct gap 3.31 eV, as in HSE06. The band gap in HSE06 is 3.08 eV, and without a phonon or the flip of a spin nothing is absorbed between the two.", "The transition across r²SCAN+U+rVV10's least direct gap, at M, is forbidden or nearly so: its Kane energy 2|p|²/m is under 0.01 eV. No transition at that point up to 3.0 eV higher has a mean Kane energy of 1 eV.", "Direct absorption that is under 1 per μm, but can still matter in a thick piece, begins at the least direct gap of 3.31 eV.", "Some polarisation reaches 1 per μm at 3.39 eV, but from 3.74 to 4.29 eV none does, and only at 4.78 eV do they all. By axis, it is first reached at 3.59 eV across c and 4.69 eV along c. In between, the strongest absorption falls back to 0.00 per μm, at 4.11 eV.", "Up to 10 eV, the mean ε₂, smoothed by 0.1 eV, has a peak of 5.3 at 8.0 eV.", "Sunlight (AM1.5G) offers 1.4 mA/cm² above the band gap of 3.08 eV, of which a film 500 nm thick on a mirror, with no reflection at its front, absorbs 0.3 by direct transitions. With only the radiative loss of a perfect absorber with that gap, a film's efficiency would be 0.7%. That is as uncertain as the absorption near the edge.", "The shift exceeds the gap that it corrects, so the strength of the absorption near the edge is uncertain. Where that absorption is strong, the index is uncertain too, even at long wavelengths. In a magnet one shift for all transitions is crude, and those within an ion's own shell, which colour many such crystals, are missing. Its magnetic order, with its orbitals, has less symmetry than the given structure, and so adds to any difference between polarisations. Domains, or warmth, would average that part out. With Tl and Pu, spin–orbit coupling could lower the edge by anything from almost nothing to about 1.2 eV, and no value from this spectrum is corrected for that. If p, d or f levels of Tl and Pu form a band edge, spin–orbit coupling mixes them, which can brighten a weak or forbidden transition, though not one that parity forbids, and can shrink the spread between polarisations. r²SCAN+U+rVV10 misplaces the f levels of Pu, so the transitions from or to them are unreliable.", "The order of its spins splits polarisations that the given structure makes alike, so the spread of the onsets is unsure, and the birefringence may owe something to that order.", "A weaker band lies below the main absorption, and the onset at 1 per μm may be either's.", "The remaining notes are on the crystal's structure and ground state.", "The ground state's moments on plutonium are the spins alone, without the orbital moments that spin–orbit coupling brings. The real moments on plutonium, and their order, may be quite different, or they may vanish.", "A distortion to a lower symmetry strains the crystal by up to 0.6% and shifts atoms by up to 0.03 Å, which is averaged out in the structure that is given."]}, "run_times": {"this_property": ["HSE06 single point with band energies, 2 runs (18 atoms, 18 k-points, bands at 4 k-points, spin-polarised): 6.0 to 19 min each on 32 vCPUs (Intel Xeon).", "PBEsol+U single point, 2 runs (18 atoms, 4 k-points, spin-polarised): 24 to 60 s each on 4 vCPUs (Intel Xeon).", "PBEsol+U search for the lowest filling of the orbitals (18 atoms, 4 k-points, spin-polarised, light settings): 5.3 min on 4 vCPUs (Intel Xeon).", "r²SCAN+U+rVV10 single point with independent-particle optics, 2 runs (18 atoms, 75 k-points, spin-polarised): 2.5 min (1 k-point for the optics, 64 empty bands) and 40 min (140 empty bands, k·p interpolation between the k-points) on 16 vCPUs (Intel Xeon).", "Together these used 25 vCPU-hours."]}}